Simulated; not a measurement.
{"formula": "MgPt4Zn8", "space_group": "I4/mmm", "property": "orbital make-up of the electronic states", "method": {"name": "r²SCAN, with Löwdin's projections of the states", "program": "our DFT code", "known_error": "In our tests on 61 crystals, our DFT code and VASP agreed within 0.05 eV on a centre and 1 point on a share nine times in ten, but another choice of orbitals often changes a share by 10 to 60% of itself, and typically moves a centre by 0.1 eV, or by 0.3 for an early metal's d and 0.7 for a metal's p."}, "notes": ["Our DFT code projects the states on free atoms' orbitals, made orthogonal by Löwdin's method, and our own script averages over energy, so counts and shares are approximate.", "A shell's centre is the mean energy of the middle 80% of its filled states, over all its element's atoms, and its marks are the means around their 10% and 90% points. Its count includes its share of the bonds, so a formally empty shell has one too.", "In our tests against measurement (in arXiv:1505.05245 and arXiv:2007.11150), r²SCAN put the d states of Zn and Cd 1.6 to 3.2 eV too high.", "Energies are from the Fermi level, and states are counted down to −12 eV, or −17 for Zn 3d. A shell may have gaps between its marks, so its centre is a mean and needn't be a level. Weight in a distant band can pull a mark far out, and the centre too.", "Densities of states are of both spins, and are converged to about 5%, except beside narrow peaks and in dips. Those at the Fermi level are averaged over about 0.1 eV, so beside a steep edge they take in its tail.", "These states are calculated without spin–orbit coupling, which would split Pt 5d."], "caution": "Some of these results are doubtful; see the notes after them.", "structure": {"cell": {"a": 8.618, "c": 5.49}, "sites": [["Mg", "2a", 0, 0, 0], ["Pt", "8f", 0.25, 0.25, 0.25], ["Zn", "8i", 0.3317, 0, 0], ["Zn", "8j", 0.2756, 0.5, 0]], "relaxed_in": "r²SCAN", "starting_structure": "a guess, made by putting other elements into a known structure and scaling its cell"}, "values": {"filled_shells": {"Pt 5d": {"electrons_per_atom": 9.3, "centre_eV": -3.86, "lower_mark_eV": -6.4, "upper_mark_eV": -2.0}, "Zn 3d": {"electrons_per_atom": 10.0, "centre_eV": -7.68, "lower_mark_eV": -8.2, "upper_mark_eV": -6.9}}, "states_at_the_fermi_level_per_eV_per_atom": 0.31, "mean_states_per_eV_per_atom_in_ranges_from_the_fermi_level": {"−1.5 to 0 eV": 0.28, "−0.3 to 0 eV": 0.31, "0 to 0.3 eV": 0.32, "0 to 1.5 eV": 0.3}, "shares_at_the_fermi_level_percent": {"Pt 5d": 19, "Zn 3d": 1, "the rest": 79}, "states_at_the_fermi_level_per_eV_per_atom_of_its_element": {"Pt 5d": 0.19, "Zn 3d": 0.007}}, "ground_state": {"method": "r²SCAN", "program": "our DFT code", "energy_above_hull_meV_per_atom": 86, "magnetic_order": "none"}, "notes_on_the_results": {"notes": ["Within 1.5 eV of the Fermi level the density of states, per eV and atom and averaged over about 0.1 eV, is highest (0.37) at +1.00 eV. Within 1.5 eV of the Fermi level it is lowest (0.20) at the upper end of that range.", "The rest of the states lies in shells that aren't named, such as most elements' outer s, or in no orbital, as between the atoms. At the Fermi level it is so large that the named shells are a poor description. Most metals' empty p shells aren't projected on, so their neighbours' counts and shares take in part of that weight."]}, "run_times": {"this_property": ["Our DFT code, r²SCAN single point with density of states (13 atoms, 8×8×8 k-mesh, 14×14×14 k-mesh for the density of states): 31 s on 16 vCPUs (AMD EPYC)."]}}